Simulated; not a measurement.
{"reaction": "Nb(NtBu)(NEt2)3 + HF → Nb(NtBu)F(NEt2)2 + HNEt2", "what": "Exchange of NEt2 in (tert-butylimido)tris(diethylamido)niobium (TBTDEN) with HF, in the gas", "ligands": {"NtBu": "tert-butylimido", "NEt2": "diethylamido"}, "about": "Each species is calculated as one uncharged molecule in vacuum, in its lowest form found, whatever its form in a real solid, liquid or vapour. Molecules are chosen to fill series, and some have never been made.", "series": ["Exchange of NEt2 in Nb(NtBu)(NEt2)3 with a co-reactant, in the gas"], "method": {"program": "The DFT code, in Gaussian basis sets, with all electrons and scalar relativity (X2C).", "structures": "Shapes, conformers and spins were searched with the learned potential OrbMol-v2. The lowest few of each spin were then relaxed in PBE0-D3(BJ), which also gave the harmonic vibrations. That used x2c-TZVPPall on C and H, and the energies' basis on other atoms.", "energies": "Single points on those structures, each with a search for lower electronic states, in x2c-TZVPPall (quadruple zeta from K on) with added diffuse functions, and with no counterpoise correction. Open shells are unrestricted, and so is a singlet where that lowers it. Each species has the spin that is lowest in ωB97M-V, which is the main method. ωB97M(2) is a double hybrid.", "thermal_terms": "An ideal gas at 1 bar, of rigid rotors with PBE0-D3(BJ)'s unscaled harmonic vibrations. The entropy of modes under about 100 cm⁻¹ is damped by Grimme's formula. Only one conformer counts, so entropies and free energies of floppy molecules are rough. All the methods share these terms, and the spin–orbit shift.", "charges_and_bond_orders": "Intrinsic charges and spin populations come from the DFT code's own form of intrinsic atomic orbitals, and bond orders are Wiberg–Mayer indices in similar orbitals.", "spin_orbit_coupling": "Its shift is that of self-consistent two-component PBE0, in a triple-zeta basis with spin–orbit core potentials on heavy atoms. A light degenerate radical has its first-order lowering instead, and a free F, Cl or Br atom has its hydride's shift plus that lowering (an atom's from the DFT code's built-in PBE atom)."}, "check_against_measurements": "This reaction counts as unchecked, as the check had too few cases like it. On 30 measured exchange enthalpies (nearly all the mean, per ligand, of replacing all of a centre's halides, methyls or hydrides with HF or water), ωB97M-V is off by a mean of 5 kJ/mol (11%), and passes the marks that were set beforehand.", "check_of_the_search": "Of 139 random reactions that were searched again, with 2.5 times the effort and other random starts, 0 of 263 species and 2 of 32 saddles came out over 4 kJ/mol lower. The largest fall in a barrier was 41 kJ/mol (13%). The reaction enthalpies moved by a mean of 0.1 kJ/mol (0.04%). That leaves out 1 whose repeat hadn't ended.", "products_less_reactants": {"enthalpy_at_298_K_kJ_per_mol": {"ωB97M-V": -98.8, "PBE0-D3(BJ)": -94.4, "r²SCAN-D4": -105.2, "ωB97M(2)": -94.6}, "agreement": "The 4 values agree on its sign. They span 11 kJ/mol, or 11% of ωB97M-V's.", "its_parts_kJ_per_mol": {"ωB97M-V electronic energy": -103.9, "spin–orbit shift": 0.0, "PBE0-D3(BJ) zero-point energy": 9.6, "heating to 298 K": -4.5}, "PBE0-D3(BJ)_entropy_at_298_K_J_per_mol_K": 52, "ωB97M-V_Gibbs_energy_at_1_bar_kJ_per_mol": {"298 K": -114, "500 K": -126, "700 K": -138}, "D3(BJ)_dispersion's_part_of_PBE0's_value_kJ_per_mol": 30.1}, "barrier": {"path": "One step, in the reactant's spin, in which one molecule of the co-reactant binds to the centre, and passes a hydrogen to the leaving ligand's donor atom. No other mechanism was searched, and one may be faster. Any complex of the two reactants isn't calculated here. Where a Lewis acid meets a base such as NH3 or H2O, the barrier from their complex can be higher by 100 kJ/mol or more.", "search": "It's the lowest found in 48 tries with the learned potential OrbMol-v2, refined in PBE0-D3(BJ). It was followed downhill to both sides in PBE0-D3(BJ) too.", "check_against_measurements": "This kind of step is unchecked, as the check had no such case. A check on 9 measured activation energies (of β-hydride elimination from alkyls of B, Al and Ga, and of the decay of SiH4, Si2H6 and GeH4) missed its marks, as only 5 gave a saddle in PBE0. With ωB97M-V added for such saddles, 9 of the same cases give one, and ωB97M-V is off by a mean of 10 kJ/mol (6.3%), and most on Si2H6, whose saddle lies under its products. Its changes between like molecules are 83% off, and too few are clear for a verdict.", "notes": ["The saddle lies below the separate reactants, which first bind to each other."], "from_the_separate_reactants_to_the_saddle_without_tunnelling": {"enthalpy_at_298_K_kJ_per_mol": {"ωB97M-V": -38.8, "PBE0-D3(BJ)": -40.1, "r²SCAN-D4": -51.2, "ωB97M(2)": -38.4}, "agreement": "The 4 values agree on its sign. They span 13 kJ/mol, or 33% of ωB97M-V's.", "its_parts_kJ_per_mol": {"ωB97M-V electronic energy": -37.8, "spin–orbit shift": 0.0, "PBE0-D3(BJ) zero-point energy": 5.2, "heating to 298 K": -6.2}, "PBE0-D3(BJ)_entropy_at_298_K_J_per_mol_K": -157, "ωB97M-V_Gibbs_energy_at_1_bar_kJ_per_mol": {"298 K": 8, "500 K": 40, "700 K": 72}, "D3(BJ)_dispersion's_part_of_PBE0's_value_kJ_per_mol": -9.4}, "saddle_in_PBE0-D3(BJ)": {"imaginary_wavenumber_cm⁻¹": 263, "breaking": [{"bond": "F–H", "length_Å": 1.106, "order": 0.41}, {"bond": "Nb–N", "length_Å": 2.145, "order": 0.55}], "forming": [{"bond": "N–H", "length_Å": 1.315, "order": 0.41}, {"bond": "Nb–F", "length_Å": 2.732, "order": 0.09}], "moving_hydrogen's_intrinsic_charge_e": 0.37, "centre's_intrinsic_charge_e": 1.37, "atoms_Å": "Nb 0.000 0.000 0.000; C -1.237 -1.965 -3.039; C -2.032 -0.938 -2.236; C -2.540 0.172 -3.154; C -3.207 -1.624 -1.541; N -1.188 -0.353 -1.234; H -0.381 -1.489 -3.520; H -0.873 -2.751 -2.376; H -1.862 -2.417 -3.812; H -1.703 0.676 -3.640; H -3.104 0.912 -2.582; H -3.193 -0.238 -3.927; H -2.837 -2.397 -0.865; H -3.871 -2.088 -2.274; H -3.783 -0.898 -0.963; C -2.398 0.462 3.006; C -2.031 -0.820 2.282; N -0.639 -0.890 1.844; C 0.352 -0.858 2.921; C 0.268 -2.042 3.870; H -2.171 1.333 2.389; H -1.860 0.565 3.951; H -3.465 0.475 3.235; H -2.651 -0.926 1.389; H -2.266 -1.680 2.921; H 0.281 0.077 3.489; H 1.342 -0.862 2.451; H 0.334 -2.980 3.315; H -0.664 -2.043 4.436; H 1.090 -2.008 4.588; C -2.264 3.268 0.171; C -0.979 2.872 -0.537; N -0.150 1.948 0.217; C 0.526 2.515 1.373; C 1.503 3.638 1.061; H -2.887 2.389 0.343; H -2.073 3.747 1.133; H -2.831 3.973 -0.441; H -1.224 2.388 -1.482; H -0.403 3.771 -0.785; H -0.207 2.868 2.111; H 1.069 1.707 1.882; H 0.989 4.526 0.692; H 2.228 3.330 0.307; H 2.044 3.924 1.965; C 3.223 1.351 -1.558; C 2.966 0.469 -0.345; N 1.869 -0.466 -0.523; C 2.224 -1.646 -1.297; C 3.015 -2.664 -0.492; H 2.339 1.953 -1.779; H 3.453 0.754 -2.441; H 4.066 2.023 -1.380; H 3.879 -0.083 -0.091; H 2.764 1.107 0.521; H 1.307 -2.119 -1.644; H 2.788 -1.353 -2.193; H 3.943 -2.245 -0.098; H 2.406 -3.023 0.338; H 3.280 -3.519 -1.119; F -0.125 -2.704 0.371; H -0.435 -1.997 1.164"}}, "rates": {"method": "Transition-state theory for this one path, with no tunnelling or recrossing, for a free precursor molecule in 100 Pa of the co-reactant. It's capped where the step or its reverse would outrun the collisions of hard spheres 5 Å across. Where the two bind by over about 90 kJ/mol, most of the precursor can be held as their complex, and reacts more slowly than this. It's the forward rate alone, in the high-pressure limit, so a small molecule at a reactor's pressure can be far slower, and a surface far faster. The rates aren't checked against measurements, and an error of 10 kJ/mol changes one 8-fold at 300 °C. The methods share their entropies, whose error can be tenfold too, and isn't in the spread.", "200 °C": {"log10_of_the_rate_per_s": {"ωB97M-V": 6.1, "PBE0-D3(BJ)": 6.2, "r²SCAN-D4": 6.9, "ωB97M(2)": 6.0}, "spread_across_methods_in_powers_of_ten": 0.9, "at the cap that the reactants' meeting sets": ["r²SCAN-D4"], "in_ωB97M-V": {"set_by": "the saddle", "ΔH_kJ_per_mol": -40, "log10_of_the_prefactor_of_exp(−ΔH/RT)_per_s": 1.6}}, "300 °C": {"log10_of_the_rate_per_s": {"ωB97M-V": 5.4, "PBE0-D3(BJ)": 5.5, "r²SCAN-D4": 6.5, "ωB97M(2)": 5.3}, "spread_across_methods_in_powers_of_ten": 1.2, "in_ωB97M-V": {"set_by": "the saddle", "ΔH_kJ_per_mol": -41, "log10_of_the_prefactor_of_exp(−ΔH/RT)_per_s": 1.6}}, "400 °C": {"log10_of_the_rate_per_s": {"ωB97M-V": 4.9, "PBE0-D3(BJ)": 5.0, "r²SCAN-D4": 5.9, "ωB97M(2)": 4.9}, "spread_across_methods_in_powers_of_ten": 1.0, "in_ωB97M-V": {"set_by": "the saddle", "ΔH_kJ_per_mol": -41, "log10_of_the_prefactor_of_exp(−ΔH/RT)_per_s": 1.7}}}, "species": [{"species": "Nb(NtBu)(NEt2)3", "name": "(tert-butylimido)tris(diethylamido)niobium (TBTDEN)", "formula": "C16H39N4Nb", "spin": "singlet", "starts_relaxed": {"by the learned potential": 84, "by DFT, until clearly higher": 2}, "in_PBE0-D3(BJ)": {"bonds_to_the_centre": [{"ligand": "NtBu", "count": 1, "distances_Å": {"Nb–N": 1.756}, "bond_order": 2.06, "relaxed_force_constant_N_per_m": 684, "ligand's_intrinsic_charge_e": -0.38}, {"ligand": "NEt2", "count": 2, "distances_Å": {"Nb–N": 2.01}, "bond_order": 0.89, "relaxed_force_constant_N_per_m": 281, "ligand's_intrinsic_charge_e": -0.34}, {"ligand": "NEt2", "count": 1, "distances_Å": {"Nb–N": 1.999}, "bond_order": 0.92, "relaxed_force_constant_N_per_m": 300, "ligand's_intrinsic_charge_e": -0.31}], "angles_degrees": {"N–Nb–N": [107, 109, 111, 112]}, "centre's_charge_e": {"intrinsic": 1.34, "Bader": 2.4}, "dipole_moment_D": 1.06, "highest_filled_level_eV": -5.56, "orbital_gap_eV": 5.3, "zero_point_energy_kJ_per_mol": 1424.1, "entropy_at_298_K_J_per_mol_K": 792, "strongest_harmonic_infrared_bands_[cm⁻¹,km/mol]": [[1042, 164], [1317, 358], [3047, 241], [3122, 174], [3131, 310]], "atoms_Å": "Nb 0.000 0.000 0.000; C -3.038 -0.442 -2.545; C -1.797 -1.298 -2.291; C -2.213 -2.700 -1.848; C -0.970 -1.385 -3.575; N -1.001 -0.699 -1.261; H -3.644 -0.365 -1.641; H -2.750 0.565 -2.849; H -3.653 -0.880 -3.335; H -2.800 -2.650 -0.929; H -1.331 -3.312 -1.654; H -2.815 -3.189 -2.618; H -0.642 -0.390 -3.880; H -1.559 -1.821 -4.385; H -0.085 -2.003 -3.419; C -3.060 -0.617 1.594; C -1.850 -1.315 2.183; N -0.602 -0.693 1.788; C 0.426 -0.762 2.806; C 0.957 -2.163 3.068; H -3.014 -0.627 0.505; H -3.099 0.424 1.920; H -3.983 -1.114 1.903; H -1.874 -2.378 1.906; H -1.924 -1.285 3.279; H 0.044 -0.331 3.745; H 1.271 -0.124 2.514; H 1.378 -2.579 2.151; H 0.161 -2.827 3.409; H 1.736 -2.149 3.833; C -2.407 3.020 -0.733; C -0.962 2.733 -1.111; N -0.234 1.984 -0.106; C 0.141 2.742 1.072; C 1.229 3.780 0.836; H -2.945 2.084 -0.570; H -2.478 3.615 0.179; H -2.911 3.574 -1.529; H -0.941 2.158 -2.038; H -0.447 3.678 -1.328; H -0.738 3.230 1.518; H 0.487 2.041 1.844; H 0.905 4.547 0.131; H 2.128 3.313 0.430; H 1.490 4.281 1.770; C 3.725 1.109 -0.741; C 2.913 0.281 0.243; N 1.888 -0.544 -0.366; C 2.371 -1.565 -1.273; C 3.242 -2.623 -0.612; H 3.062 1.724 -1.353; H 4.316 0.479 -1.406; H 4.417 1.766 -0.209; H 3.589 -0.327 0.861; H 2.430 0.971 0.948; H 1.499 -2.046 -1.715; H 2.927 -1.114 -2.107; H 4.164 -2.203 -0.206; H 2.704 -3.109 0.204; H 3.523 -3.387 -1.340"}}, {"species": "HF", "name": "hydrogen fluoride", "formula": "HF", "smiles": "F", "spin": "singlet"}, {"species": "Nb(NtBu)F(NEt2)2", "name": "(tert-butylimido)bis(diethylamido)fluoroniobium", "formula": "C12H29FN3Nb", "spin": "singlet", "starts_relaxed": {"by the learned potential": 52, "by DFT, until clearly higher": 2}, "in_PBE0-D3(BJ)": {"bonds_to_the_centre": [{"ligand": "NtBu", "count": 1, "distances_Å": {"Nb–N": 1.748}, "bond_order": 2.1, "relaxed_force_constant_N_per_m": 704, "ligand's_intrinsic_charge_e": -0.35}, {"ligand": "F", "count": 1, "distances_Å": {"Nb–F": 1.918}, "bond_order": 0.65, "relaxed_force_constant_N_per_m": 339, "ligand's_intrinsic_charge_e": -0.56}, {"ligand": "NEt2", "count": 2, "distances_Å": {"Nb–N": 1.976}, "bond_order": 0.98, "relaxed_force_constant_N_per_m": 330, "ligand's_intrinsic_charge_e": -0.28}], "angles_degrees": {"F–Nb–N": [111, 115], "N–Nb–N": [104, 111]}, "centre's_charge_e": {"intrinsic": 1.46, "Bader": 2.48}, "dipole_moment_D": 2.48, "highest_filled_level_eV": -6.09, "orbital_gap_eV": 5.78, "zero_point_energy_kJ_per_mol": 1066.0, "entropy_at_298_K_J_per_mol_K": 684, "strongest_harmonic_infrared_bands_[cm⁻¹,km/mol]": [[627, 143], [1322, 367], [3046, 170], [3123, 158], [3132, 221]], "atoms_Å": "Nb 0.000 0.000 0.000; C -1.051 -2.936 -2.367; C -1.869 -1.737 -1.890; C -2.387 -0.948 -3.092; C -3.041 -2.213 -1.032; N -1.028 -0.883 -1.103; H -0.664 -3.494 -1.513; H -0.205 -2.603 -2.971; H -1.666 -3.606 -2.972; H -2.963 -0.082 -2.759; H -1.554 -0.590 -3.699; H -3.029 -1.572 -3.717; H -2.675 -2.768 -0.167; H -3.619 -1.360 -0.673; H -3.703 -2.862 -1.609; F 0.422 -0.911 1.634; C 2.849 -1.274 -2.465; C 1.966 -0.037 -2.413; N 1.627 0.363 -1.062; C 2.649 1.134 -0.376; C 2.750 2.580 -0.836; H 3.785 -1.123 -1.925; H 3.098 -1.529 -3.497; H 2.334 -2.124 -2.014; H 1.038 -0.231 -2.951; H 2.461 0.790 -2.938; H 3.624 0.639 -0.476; H 2.445 1.116 0.705; H 3.515 3.114 -0.269; H 1.795 3.090 -0.700; H 3.015 2.643 -1.893; C -1.840 3.008 -1.532; C -2.173 2.198 -0.289; N -0.995 1.668 0.370; C -0.356 2.584 1.299; C -1.070 2.686 2.637; H -1.178 3.844 -1.297; H -1.338 2.375 -2.266; H -2.746 3.416 -1.987; H -2.819 1.362 -0.563; H -2.745 2.817 0.414; H -0.255 3.581 0.847; H 0.674 2.250 1.486; H -2.097 3.032 2.513; H -1.098 1.711 3.126; H -0.557 3.390 3.296"}}, {"species": "HNEt2", "name": "diethylamine", "formula": "C4H11N", "smiles": "CCNCC", "spin": "singlet"}], "run_times": ["search over shapes, conformers and spins, with the learned potential OrbMol-v2, 4 runs (2 to 60 atoms): 10 to 2,487 s each on 4 vCPUs (AMD EPYC).", "PBE0-D3(BJ) relaxations and vibrations, in the DFT code (60 atoms): 1,360 s on 32 vCPUs (AMD EPYC).", "single points in four functionals, with PBE0's charges and bond orders, in the DFT code, 2 runs (60 to 62 atoms): 593 to 698 s each on 32 vCPUs (AMD EPYC, Intel Xeon).", "PBE0-D3(BJ) relaxations and vibrations, in the DFT code, 2 runs (2 to 16 atoms): 4 to 40 s each on 4 vCPUs (AMD EPYC).", "single points in four functionals, with PBE0's charges and bond orders, in the DFT code, 2 runs (2 to 16 atoms): 9 to 66 s each on 4 vCPUs (AMD EPYC).", "PBE0-D3(BJ) relaxations and vibrations, in the DFT code (46 atoms): 1,095 s on 16 vCPUs (AMD EPYC).", "single points in four functionals, with PBE0's charges and bond orders, in the DFT code (46 atoms): 423 s on 16 vCPUs (AMD EPYC).", "PBE0 single points without and with spin–orbit coupling, in the DFT code, 2 runs (46 to 60 atoms): 51 to 82 s each on 16 vCPUs (AMD EPYC).", "PBE0 single points without and with spin–orbit coupling, in the DFT code, 2 runs (2 to 16 atoms): 3 to 6 s each on 4 vCPUs (AMD EPYC).", "search for the saddle point, with the learned potential OrbMol-v2 (62 atoms): 8,135 s on 4 vCPUs (AMD EPYC).", "PBE0-D3(BJ) saddle search and vibrations, in the DFT code (62 atoms): 2,223 s on 32 vCPUs (AMD EPYC).", "PBE0 single points without and with spin–orbit coupling, in the DFT code (62 atoms): 57 s on 32 vCPUs (AMD EPYC)."]}